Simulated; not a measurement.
{"formula": "Na6AuF12", "space_group": "P-1", "property": "band gap", "method": {"name": "HSE06, without phonons or spin–orbit coupling, but for the values that name the coupling", "program": "dft", "known_error": "We have no test on such magnets, and in our tests on 44 magnetic insulators of 3d metals HSE06 missed the measured gap by 0.7 eV on average."}, "notes": ["The least direct gap is taken within one spin.", "That is with the moments along c, and is only an estimate, since a magnet's band edges may be other states in the two methods.", "Coordinates of k are in the reciprocal axes of the conventional cell.", "The remaining notes are on the crystal's structure and ground state.", "r²SCAN can choose the wrong magnetic order, or give one to a crystal that really has none."], "caution": "The crystal's structure or ground state is in some doubt; see the notes after the results.", "structure": {"cell": {"a": 6.22, "b": 6.241, "c": 6.983, "alpha": 73.37, "beta": 84.15, "gamma": 89.21}, "sites": [["Na", "2i", 0.1106, 0.3547, 0.3844], ["Na", "2i", 0.3476, 0.6341, 0.8452], ["Na", "2i", 0.4593, 0.7481, 0.3531], ["Au", "1a", 0, 0, 0], ["F", "2i", 0.0282, 0.281, 0.0558], ["F", "2i", 0.0654, 0.8721, 0.2717], ["F", "2i", 0.2325, 0.524, 0.5991], ["F", "2i", 0.2994, 0.0075, 0.9036], ["F", "2i", 0.3559, 0.5506, 0.1662], ["F", "2i", 0.4174, 0.1128, 0.4023]], "relaxed_in": "r²SCAN", "starting_structure": "a calculated one from the Alexandria database"}, "values": {"band_gap_eV": 2.38, "gap_type": "indirect, but nearly direct", "valence_top_at": "zone-boundary point k = (0.5, 0, 0.5)", "conduction_bottom_at": "zone-boundary point k = (0, 0, 0.5)", "least_direct_gap_eV": 2.4, "least_direct_gap_at": "zone-boundary point k = (0.5, 0, 0.5)", "band_gap_with_spin_orbit_eV": 2.39, "sizes_of_the_largest_moments_within_atomic_spheres_μB": {"F": 0.48}}, "ground_state": {"method": "r²SCAN", "program": "dft", "energy_above_hull_meV_per_atom": 49, "band_gap_eV": 1.1, "band_gap_with_spin_orbit_eV": 1.11, "magnetic_order": "ferromagnetic", "kind_of_order_is_decided_in_this_method": false}, "notes_on_the_results": {"notes": ["Both edges belong to the minority spin.", "The gap with spin–orbit coupling is HSE06's, plus the 0.01 eV that the coupling adds to the gap in r²SCAN on this structure.", "The remaining notes are on the crystal's structure and ground state.", "The crystal's relaxation moved far from the starting structure.", "The crystal's relaxation began in space group R-3 with 19 atoms in the primitive cell, and didn't keep that symmetry."]}, "run_times": {"this_property": ["HSE06 single point with band energies (19 atoms, 36 k-points, bands at 6 k-points, spin-polarised): 86 s on 16 vCPUs (Intel Xeon)."]}}